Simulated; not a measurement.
{"formula": "Ba2SmCu3O6", "space_group": "P4/mmm", "property": "magnetic ground state among collinear orders", "method": {"name": "r²SCAN+U (U = 3 eV on Cu)", "program": "our DFT code", "known_error": "It can choose the wrong order, or give one to a crystal that really has none, and on three antiferromagnets of divalent Cu in our tests, r²SCAN with a U made the strongest coupling 1.3 to 1.9 times the measured one. Its competing phases and elements may have used one too. Put on one zero, their energies agreed within 0.13 meV per atom in nine of ten, but about one magnetic run in fifty ended in another state."}, "notes": ["The moments are spins alone, and a site's is that within a sphere whose radius is about 0.4 of its atom's shortest bond.", "A label such as Cu2 counts that element's sites, in the structure's order.", "Sm is calculated as trivalent, with its 4f electrons held in the core, so their moment and levels are left out. Its PAW file is pslibrary's, regenerated with an added f projector that was set by agreement with VASP.", "Sm's empty 4f level may really lie below the conduction band, and narrow the gap.", "In our tests on ten oxides and oxychlorides of divalent Cu, the gap in r²SCAN with a U missed measured ones by 0.4 eV on average, and was from 1.0 too narrow to 0.4 too wide."], "caution": "Some of these results are doubtful; see the notes after them.", "values": {"magnetic_order_without_4f_moments": "antiferromagnetic", "kind_of_order_is_decided_in_this_method": true, "net_moment_without_4f_moments_μB_per_formula_unit": 0.0, "site_moments_without_4f_moments_μB": {"Cu2": [0.59, -0.59]}, "list_of_orders": [{"order": "the ground state's order (spins opposed in all of the Cu2–Cu2 pairs at 3.46 Å, all at 3.89 Å and all at 8.42 Å)", "energy_meV_per_magnetic_atom": -164}, {"order": "spins opposed in all of the Cu2–Cu2 pairs at 3.46 Å, all at 3.89 Å and none at 8.42 Å", "energy_meV_per_magnetic_atom": -164}, {"order": "spins opposed in none of the Cu2–Cu2 pairs at 3.46 Å, all at 3.89 Å and all at 8.42 Å", "energy_meV_per_magnetic_atom": -160}, {"order": "spins opposed in none of the Cu2–Cu2 pairs at 3.46 Å, all at 3.89 Å and none at 8.42 Å", "energy_meV_per_magnetic_atom": -160}, {"order": "parallel spins", "energy_meV_per_magnetic_atom": 0}]}, "structure": {"cell": {"a": 3.88, "c": 11.887}, "sites": [["Ba", "2g", 0, 0, 0.3071], ["Sm", "1a", 0, 0, 0], ["Cu", "1d", 0.5, 0.5, 0.5], ["Cu", "2h", 0.5, 0.5, 0.1431], ["O", "2h", 0.5, 0.5, 0.3477], ["O", "4i", 0, 0.5, 0.1252]], "relaxed_in": "r²SCAN+U (U = 3 eV on Cu)", "starting_structure": "a calculated one from the Materials Project"}, "ground_state": {"method": "r²SCAN+U", "program": "our DFT code", "energy_above_hull_meV_per_atom": 0}, "notes_on_the_results": {"notes": ["By their coarse meshes of k-points, the list's energies can be several meV off.", "Spins are opposed in all of the Cu2–Cu2 pairs at 3.40 Å and in all at 3.88 Å. The spins form (112) layers 1.1 to 1.4 Å apart, two up and two down. The pairs that O bridges at over 140° are Cu–O–Cu at 3.88 Å (167°), all opposed.", "This is the lowest state found from 13 collinear starts. The list's distances and energies, per magnetic atom, are from rougher runs with fewer k-points, on the structure relaxed from parallel spins. With the two compared states relaxed and with the full k-points, this state lies 170 meV per magnetic atom below parallel spins. The list leaves out further states, from −87 up. In the list, the state at 0 is a metal. The atoms that count as magnetic here are 2/3 of the Cu.", "The electrons with a U may settle in several states, and this is the lowest that a search found in this cell."]}}